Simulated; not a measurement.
{"formula": "Cs2HfF6", "space_group": "P-3m1", "property": "point defect", "of": {"defect": "Mn on Hf's site"}, "method": {"name": "r²SCAN supercell at one k-point, searched from several starting structures in PBEsol, corrected for its size, and set against HSE06's band edges", "program": "VASP 6.6.1, with our DFT code for the band edges and the permittivity, and pydefect 0.10.1 for the correction", "known_error": "Twenty-nine levels of Ti to Cu, nearly all in tetrahedral semiconductors, were 0.2 eV from measured ones on average, but both in gaps of over 3.5 eV were 0.8 too high; formation energies were 0.5 eV off for Schottky and Frenkel pairs, nearly all in halides, and a like calculation of neutral oxygen vacancies was 0.8 eV off."}, "notes": ["Charges from +3 to −3 were calculated, in a supercell of 54 atoms whose images lie 10.0 Å apart. There, at one mean-value k-point, away from Γ, VASP relaxed 36 defect structures with PBEsol, and then, with r²SCAN, the best at each charge that the defect held. A relaxation stops, often at its first step in the second functional, once it is predicted to gain under 4 meV more in the first or 8 meV in the second, and that gain is counted. One that runs out of steps may have up to 50 meV left. The size correction (after Kumagai and Oba) uses a static permittivity of 7.2 to 7.5 by axis.", "The band edges are HSE06's, by our DFT code, 9.6 eV apart. Aligned by the mean electrostatic potential, HSE06's valence-band top lies 1.04 eV below r²SCAN's, and its conduction-band bottom 0.27 eV above r²SCAN's, whose gap is 8.27 eV with the supercell's settings. These values leave out spin–orbit coupling, which narrows the ground state's gap by 0.06 eV. Unless it is said below, a deep level stays put while those edges move, so its depth changes by that edge's shift.", "Only the nearest neighbours are listed, so longer bonds may be left out.", "The remaining notes are on the crystal's structure and ground state.", "The gap of a halide in r²SCAN is typically 25 to 35% too narrow, by our tests."], "caution": "Some of these results are doubtful; see the notes after them.", "values": {"stable_charges": null, "transition_levels": null}, "structure": {"cell": {"a": 6.382, "c": 4.982}, "sites": [["Cs", "2d", "1/3", "2/3", 0.3033], ["Hf", "1a", 0, 0, 0], ["F", "6i", 0.1514, 0.8486, 0.7778]], "relaxed_in": "r²SCAN", "starting_structure": "a measured one from the Crystallography Open Database"}, "ground_state": {"method": "r²SCAN", "program": "our DFT code", "energy_above_hull_meV_per_atom": 0, "magnetic_order": "none"}, "notes_on_the_results": {"notes": ["The defect's levels aren't settled, since at a charge of +3, +2, +1 and −3 a run didn't finish or didn't settle.", "The study goes on without counting those runs of the defect, so none of the numbers below is settled. That leaves no calculated state at a charge of +3 and +2, though one there may be stable. It may lie far lower, so any formation energy below may be far too high, and any charge beyond those that were calculated is a guess. As the Fermi level rises through the gap, the defect's charge goes from +1 to 0, then −1, then −2. (+1/0) lies 1.27 eV above the valence-band top and 8.31 eV below the conduction-band bottom. (0/−1) lies 5.69 eV above the valence-band top and 3.88 eV below the conduction-band bottom. (−1/−2) lies 7.06 eV above the valence-band top and 2.52 eV below the conduction-band bottom.", "At a charge of +1, with two unpaired electrons and 95% of the atoms' spin on one Mn, it has 6 F at 1.78 Å, where Hf had 6 F at 2.01 Å. At a charge of 0, with three unpaired electrons and 95% of the atoms' spin on one Mn, it has 6 F at 1.82 Å, where Hf had 6 F at 2.01 Å. At a charge of −1, with four unpaired electrons and 95% of the atoms' spin on one Mn, it has 6 F at 1.88 to 2.13 Å, where Hf had 6 F at 2.01 Å. At a charge of −2, with five unpaired electrons and 96% of the atoms' spin on one Mn, it has 6 F at 2.14 Å, where Hf had 6 F at 2.01 Å.", "Formation energy, not settled: 0.50 eV with the Fermi level in mid-gap (−0.77 eV at the valence-band top and −5.90 eV at the conduction-band bottom), under the conditions of growth that favour the defect most, with chemical potentials, counted from the elements at 0 K, of −2.17 eV for Mn and −8.42 eV for Hf, in equilibrium with solid Cs₂MnF₆ from the Materials Project. Where the energy is below zero, the defect would form until it had moved the Fermi level.", "At a charge of −1 the defect can capture a hole from the valence-band top, which frees 5.69 eV. Its luminescence isn't settled, since its levels aren't, so these numbers are only for information. The atoms then move, by 4.5 amu^½ Å in mass-weighted distance, and give 2.08 eV to phonons, so the emission peaks at 3.62 eV. Of that relaxation, 0.60 eV is the correction for the cell's size, mostly for the ions' polarisation beyond it. The motion and its forces are only those within the cell. By the forces that set off that motion, the phonons' mean energy is 42 meV, and so the Huang–Rhys factor is 49. That makes the band 0.70 eV wide at half its height in the cold, and 0.85 eV at 300 K. The two states' parabolas cross 1.6 eV up, which is the classical barrier to capture without light. Any error in HSE06's gap passes into these energies.", "At a charge of +3, +2, +1 and −3 at least one starting structure didn't settle, or rearranged the whole cell, and is left out. Where Mn has a partly filled d or f shell, its levels are less sure, since r²SCAN misplaces such a shell.", "The remaining notes are on the crystal's structure and ground state.", "Learned potentials relaxed some other structures of this formula and put them higher, and DFT didn't calculate them, so one may still be lower."]}, "run_times": {"this_property": ["Our DFT code, r²SCAN single point (9 atoms, 60 k-points): 3 s on 4 vCPUs (Intel Xeon Platinum 8488C).", "Our DFT code, HSE06 single point with band energies (9 atoms, 36 k-points, bands at 2 k-points): 36 s on 16 vCPUs (Intel Xeon).", "Our DFT code, r²SCAN single point with band energies (9 atoms, 150 k-points, bands at 4 k-points): 8 s on 4 vCPUs (Intel Xeon 6975P-C).", "Our DFT code, r²SCAN DFPT Γ-point phonons, permittivity and Born charges with their ground state (9 atoms, 60 k-points, further k-points of its own for the field's response): 32 s on 4 vCPUs (AMD EPYC).", "pydefect, finite-size charge corrections, 29 runs: 2 to 3 s each on 4 vCPUs, summing to 67 s.", "Its runs, timed or not, include those on the perfect crystal, and any on an element, but not those behind its hull of competing phases."]}}